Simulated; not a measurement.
{"formula": "SrGeF6", "space_group": "R-3m", "property": "band gap", "method": {"name": "HSE06, without phonons or spin–orbit coupling, but for the values that name the coupling", "program": "dft"}, "caution": "The crystal's structure or ground state is in some doubt; see the notes after the results.", "structure": {"cell": {"a": 7.107, "c": 6.81}, "sites": [["Sr", "3a", 0, 0, 0], ["Ge", "3b", 0, 0, 0.5], ["F", "18h", 0.1166, 0.8834, 0.6594]], "relaxed_in": "r²SCAN", "starting_structure": "a calculated one from the Open Quantum Materials Database"}, "values": {"band_gap_eV": 8.35, "gap_type": "direct", "valence_top_at": "Γ", "conduction_bottom_at": "Γ", "least_direct_gap_eV": 8.35, "band_gap_with_spin_orbit_eV": 8.36}, "ground_state": {"method": "r²SCAN", "program": "dft", "energy_above_hull_meV_per_atom": 0, "band_gap_eV": 6.84, "magnetic_order": "none"}, "notes_on_the_results": {"notes": ["The gap with spin–orbit coupling is HSE06's, plus the 0.01 eV that the coupling adds to the gap in r²SCAN on this structure.", "The remaining notes are on the crystal's structure and ground state.", "Learned potentials relaxed some other structures of this formula and put them higher, and DFT didn't calculate them, so one may still be lower."], "on_the_method": {"known_error": "In our tests on 19 halides to which it gave over 6 eV, HSE06 was 2 eV narrower than the measured gap on average."}}, "run_times": {"this_property": ["HSE06 single point with band energies (8 atoms, 54 k-points, bands at 1 k-point): 7 s on 16 vCPUs (Intel Xeon).", "r²SCAN+SOC single point with band energies (8 atoms, 100 k-points, with a search for the band edges over many further k-points): 9 s on 16 vCPUs (Intel Xeon).", "Together these used 4.3 vCPU-minutes.", "Of these, the runs added for a study of the band edges with spin–orbit coupling (methods run: r²SCAN+SOC) used 2.4 vCPU-minutes.", "A calculation may also rest on runs that weren't added for it."]}}